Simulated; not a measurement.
{"material": "In₀.₀₆₂₅Al₀.₉₃₇₅As₀.₆₈₇₅Sb₀.₃₁₂₅/Hg₀.₀₆₂₅Zn₀.₉₃₇₅S₀.₁₂₅Te₀.₈₇₅ on CdS₀.₆₂₅Se₀.₃₇₅(110)", "family": "junctions between semiconductors of different families", "design": {"substrate": "CdS0.625Se0.375", "face": "110", "first": "In0.0625Al0.9375As0.6875Sb0.3125", "second": "Hg0.0625Zn0.9375S0.125Te0.875"}, "junction": "In₀.₀₆₂₅Al₀.₉₃₇₅As₀.₆₈₇₅Sb₀.₃₁₂₅/Hg₀.₀₆₂₅Zn₀.₉₃₇₅S₀.₁₂₅Te₀.₈₇₅ on CdS₀.₆₂₅Se₀.₃₇₅(110)", "substrate": "CdS0.625Se0.375", "face": "110", "method": "VASP. Each layer is strained to the substrate's lattice and relaxed in r²SCAN+rVV10. Its band edges are HSE06's, plus the shift that spin–orbit coupling gives the valence edge in r²SCAN. A superlattice of the two, relaxed in r²SCAN, lines them up. An alloy's conduction edge is the centre of its lowest unfolded valley. Its valence edge comes from the centre of its cell's three top levels, split again by the standard three-band formula, with its parents' calculated splitting under this strain and the cell's own strength of spin–orbit coupling.", "check_against_measurements": {"summary": "Against 14 measured junctions between families, the barrier for holes missed by 0.38 eV on average and by up to 0.75. Ten have germanium or its tin alloy as one side, six of them from one laboratory, and all ten steps came out too large in size. Only two join a III–V to a II–VI, and both came out about 0.2 eV too small. The other two, with silicon and copper chloride, came out 0.6 eV too small, and silicon-rich layers were left out of these rules after that was seen. Ten were measured on (001), where the offset depends on the interface's make-up, and all were calculated on (110). Barriers for electrons missed by 0.34 on average, their changes were no better than predicting none, and the gaps weren't scored.", "properties": {"barrier for holes": {"bar": "missed, with values 0.38 eV off on average against a bar of 0.34, though its error in a change is 0.17 where predicting no change has 0.49", "least_change_taken_as_resolved": "0.65 eV"}}, "failed": {"barrier for electrons": "an error in a change of 0.34 eV, against a bar of 0.17 and 0.33 for predicting no change"}}, "limits": "The atoms are at rest and the interfaces abrupt. Each layer is taken as coherent and uniform, whether or not it could be grown so. This method's gaps are mostly too small, by up to about 0.3 eV in cubic III–V compounds, 0.5 in cubic II–VI ones and 0.9 in ZnO, so it can close a narrow gap that is really open. Real interfaces between families mix and dope each other, which is left out. Against the centre of the top levels in cells of 256 atoms, in r²SCAN without spin–orbit coupling, an alloy's valence edge was mostly within 0.04 eV, but up to 0.12 too low in alloys of very unlike anions, whose highest, partly localised level lay up to 0.18 above it. The small cell also mixes the valleys, so the conduction edge can lie 0.3 eV above the cell's lowest level, and is then uncertain by about 0.1.", "definition": "A barrier is the step in energy that a carrier meets in passing from the first layer into the second, as the mean of the superlattice's two interfaces. For electrons it is the second layer's conduction edge less the first's, and for holes the first layer's valence edge less the second's.", "barriers_eV": {"HSE06": {"electrons": 0.113, "holes": 0.192}, "HSE06 with spin–orbit coupling": {"electrons": 0.113, "holes": 0.044}}, "alignment_as_calculated": "of type I, with both carriers in the first layer, though its smaller barrier is near enough to zero for the method's error to change the type", "first_layer": {"material": "In0.0625Al0.9375As0.6875Sb0.3125", "cell": "one special quasirandom structure of 32 atoms", "unstrained_a_by_Vegards_law_A": 5.847, "mean_strain_in_plane_percent": 1.88, "strain_along_growth_axis_percent": -1.12, "mean_tensile_stress_in_plane_GPa": 2.7, "mean_bond_lengths_A": {"Al–As": 2.503, "Al–Sb": 2.65, "In–As": 2.65, "In–Sb": 2.76}, "band_gap_eV": {"HSE06": 1.637, "HSE06 with spin–orbit coupling": 1.549}, "HSE06_valleys_above_conduction_edge_eV": {"X": [0.03, 0.02, 0.0], "Δ": [0.11, 0.11, 0.09], "Γ": [0.12], "L": [0.2, 0.23, 0.48, 0.46]}, "splitting_of_top_two_valence_bands_from_its_parents_under_this_strain_eV": 0.166, "small_cells_own_highest_level_above_the_valence_edge_eV": 0.091, "structure_before_relaxing": {"cell_A": [[8.424, 0.0, 0.0], [0.0, 11.914, 0.0], [0.0, 0.0, 8.177]], "symbols": ["In", "Sb", "Al", "Sb", "Al", "As", "Al", "As", "Al", "As", "Al", "As", "Al", "Sb", "Al", "As", "Al", "As", "Al", "Sb", "Al", "As", "Al", "Sb", "Al", "As", "Al", "As", "Al", "As", "Al", "As"], "positions_A": [[0.0, 0.0, 1.022], [0.0, 1.489, 3.066], [2.106, 2.978, 3.066], [2.106, 4.468, 1.022], [0.0, 0.0, 5.111], [0.0, 1.489, 7.155], [2.106, 2.978, 7.155], [2.106, 4.468, 5.111], [0.0, 5.957, 1.022], [0.0, 7.446, 3.066], [2.106, 8.936, 3.066], [2.106, 10.425, 1.022], [0.0, 5.957, 5.111], [0.0, 7.446, 7.155], [2.106, 8.936, 7.155], [2.106, 10.425, 5.111], [4.212, 0.0, 1.022], [4.212, 1.489, 3.066], [6.318, 2.978, 3.066], [6.318, 4.468, 1.022], [4.212, 0.0, 5.111], [4.212, 1.489, 7.155], [6.318, 2.978, 7.155], [6.318, 4.468, 5.111], [4.212, 5.957, 1.022], [4.212, 7.446, 3.066], [6.318, 8.936, 3.066], [6.318, 10.425, 1.022], [4.212, 5.957, 5.111], [4.212, 7.446, 7.155], [6.318, 8.936, 7.155], [6.318, 10.425, 5.111]]}, "structure_after_relaxing": {"cell_A": [[8.424, 0.0, 0.0], [0.0, 11.914, 0.0], [0.0, 0.0, 8.177]], "symbols": ["In", "Sb", "Al", "Sb", "Al", "As", "Al", "As", "Al", "As", "Al", "As", "Al", "Sb", "Al", "As", "Al", "As", "Al", "Sb", "Al", "As", "Al", "Sb", "Al", "As", "Al", "As", "Al", "As", "Al", "As"], "positions_A": [[0.015, -0.131, 0.938], [0.015, 1.512, 3.156], [2.244, 2.97, 3.169], [2.142, 4.486, 1.014], [0.001, -0.138, 5.189], [0.022, 1.488, 7.039], [2.124, 2.901, 7.046], [2.16, 4.497, 5.114], [0.0, 6.04, 1.139], [0.019, 7.552, 3.099], [2.132, 8.954, 3.088], [2.24, 10.353, 1.032], [0.109, 5.951, 5.015], [0.011, 7.539, 7.142], [2.227, 9.014, 7.141], [2.138, 10.437, 5.111], [4.195, -0.03, 1.03], [4.181, 1.4, 3.082], [6.167, 2.869, 3.074], [6.28, 4.482, 1.009], [4.208, -0.043, 5.106], [4.196, 1.414, 7.14], [6.309, 2.806, 7.128], [6.284, 4.504, 5.11], [4.208, 6.149, 1.007], [4.196, 7.521, 3.099], [6.293, 8.937, 3.104], [6.187, 10.353, 1.031], [4.123, 6.049, 5.12], [4.193, 7.525, 7.117], [6.19, 8.994, 7.126], [6.284, 10.44, 5.111]]}}, "second_layer": {"material": "Hg0.0625Zn0.9375S0.125Te0.875", "cell": "one special quasirandom structure of 32 atoms", "unstrained_a_by_Vegards_law_A": 6.026, "mean_strain_in_plane_percent": -1.15, "strain_along_growth_axis_percent": 0.87, "mean_tensile_stress_in_plane_GPa": -1.1, "mean_bond_lengths_A": {"Hg–Te": 2.762, "Zn–S": 2.39, "Zn–Te": 2.621}, "band_gap_eV": {"HSE06": 1.942, "HSE06 with spin–orbit coupling": 1.706}, "HSE06_valleys_above_conduction_edge_eV": {"Γ": [0.0], "L": [0.69, 0.72, 0.52, 0.53], "X": [0.94, 0.95, 0.76], "Δ": [0.95, 0.94, 0.79]}, "splitting_of_top_two_valence_bands_from_its_parents_under_this_strain_eV": 0.079, "small_cells_own_highest_level_above_the_valence_edge_eV": 0.016, "structure_before_relaxing": {"cell_A": [[8.424, 0.0, 0.0], [0.0, 11.914, 0.0], [0.0, 0.0, 8.581]], "symbols": ["Hg", "Te", "Zn", "Te", "Zn", "Te", "Zn", "S", "Zn", "Te", "Zn", "Te", "Zn", "Te", "Zn", "Te", "Zn", "S", "Zn", "Te", "Zn", "Te", "Zn", "Te", "Zn", "Te", "Zn", "Te", "Zn", "Te", "Zn", "Te"], "positions_A": [[0.0, 0.0, 1.073], [0.0, 1.489, 3.218], [2.106, 2.978, 3.218], [2.106, 4.468, 1.073], [0.0, 0.0, 5.363], [0.0, 1.489, 7.508], [2.106, 2.978, 7.508], [2.106, 4.468, 5.363], [0.0, 5.957, 1.073], [0.0, 7.446, 3.218], [2.106, 8.936, 3.218], [2.106, 10.425, 1.073], [0.0, 5.957, 5.363], [0.0, 7.446, 7.508], [2.106, 8.936, 7.508], [2.106, 10.425, 5.363], [4.212, 0.0, 1.073], [4.212, 1.489, 3.218], [6.318, 2.978, 3.218], [6.318, 4.468, 1.073], [4.212, 0.0, 5.363], [4.212, 1.489, 7.508], [6.318, 2.978, 7.508], [6.318, 4.468, 5.363], [4.212, 5.957, 1.073], [4.212, 7.446, 3.218], [6.318, 8.936, 3.218], [6.318, 10.425, 1.073], [4.212, 5.957, 5.363], [4.212, 7.446, 7.508], [6.318, 8.936, 7.508], [6.318, 10.425, 5.363]]}, "structure_after_relaxing": {"cell_A": [[8.424, 0.0, 0.0], [0.0, 11.914, 0.0], [0.0, 0.0, 8.597]], "symbols": ["Hg", "Te", "Zn", "Te", "Zn", "Te", "Zn", "S", "Zn", "Te", "Zn", "Te", "Zn", "Te", "Zn", "Te", "Zn", "S", "Zn", "Te", "Zn", "Te", "Zn", "Te", "Zn", "Te", "Zn", "Te", "Zn", "Te", "Zn", "Te"], "positions_A": [[0.016, 0.08, 1.073], [0.02, 1.638, 3.354], [2.279, 3.011, 3.395], [2.131, 4.389, 1.101], [-0.002, 0.003, 5.357], [0.032, 1.626, 7.381], [2.152, 3.147, 7.346], [2.149, 4.431, 5.343], [0.013, 5.919, 1.098], [0.023, 7.379, 3.262], [2.111, 8.922, 3.238], [2.243, 10.377, 1.095], [0.173, 5.786, 5.358], [0.026, 7.383, 7.496], [2.136, 8.957, 7.497], [2.14, 10.46, 5.344], [4.201, 0.191, 1.259], [4.178, 1.536, 3.261], [6.127, 2.885, 3.249], [6.295, 4.409, 1.104], [4.212, 0.158, 5.215], [4.182, 1.501, 7.51], [6.28, 3.021, 7.494], [6.283, 4.461, 5.338], [4.2, 5.955, 1.067], [4.185, 7.364, 3.259], [6.306, 8.88, 3.27], [6.195, 10.366, 1.104], [4.044, 5.825, 5.364], [4.188, 7.365, 7.475], [6.291, 8.916, 7.485], [6.283, 10.456, 5.352]]}}, "superlattice_before_relaxing": {"cell_A": [[8.424, 0.0, 0.0], [0.0, 11.914, 0.0], [0.0, 0.0, 33.547]], "symbols": ["In", "Sb", "Al", "Sb", "Al", "As", "Al", "As", "Al", "As", "Al", "As", "Al", "Sb", "Al", "As", "Al", "As", "Al", "Sb", "Al", "As", "Al", "Sb", "Al", "As", "Al", "As", "Al", "As", "Al", "As", "In", "Sb", "Al", "Sb", "Al", "As", "Al", "As", "Al", "As", "Al", "As", "Al", "Sb", "Al", "As", "Al", "As", "Al", "Sb", "Al", "As", "Al", "Sb", "Al", "As", "Al", "As", "Al", "As", "Al", "As", "Hg", "Te", "Zn", "Te", "Zn", "Te", "Zn", "S", "Zn", "Te", "Zn", "Te", "Zn", "Te", "Zn", "Te", "Zn", "S", "Zn", "Te", "Zn", "Te", "Zn", "Te", "Zn", "Te", "Zn", "Te", "Zn", "Te", "Zn", "Te", "Hg", "Te", "Zn", "Te", "Zn", "Te", "Zn", "S", "Zn", "Te", "Zn", "Te", "Zn", "Te", "Zn", "Te", "Zn", "S", "Zn", "Te", "Zn", "Te", "Zn", "Te", "Zn", "Te", "Zn", "Te", "Zn", "Te", "Zn", "Te"], "positions_A": [[0.015, 11.783, 0.938], [0.015, 1.512, 3.156], [2.244, 2.97, 3.169], [2.142, 4.486, 1.014], [0.001, 11.776, 5.189], [0.022, 1.488, 7.039], [2.124, 2.901, 7.046], [2.16, 4.497, 5.114], [0.0, 6.04, 1.139], [0.019, 7.552, 3.099], [2.132, 8.954, 3.088], [2.24, 10.353, 1.032], [0.109, 5.951, 5.015], [0.011, 7.539, 7.142], [2.227, 9.014, 7.141], [2.138, 10.437, 5.111], [4.195, 11.884, 1.03], [4.181, 1.4, 3.082], [6.167, 2.869, 3.074], [6.28, 4.482, 1.009], [4.208, 11.871, 5.106], [4.196, 1.414, 7.14], [6.309, 2.806, 7.128], [6.284, 4.504, 5.11], [4.208, 6.149, 1.007], [4.196, 7.521, 3.099], [6.293, 8.937, 3.104], [6.187, 10.353, 1.031], [4.123, 6.049, 5.12], [4.193, 7.525, 7.117], [6.19, 8.994, 7.126], [6.284, 10.44, 5.111], [0.015, 11.783, 9.115], [0.015, 1.512, 11.332], [2.244, 2.97, 11.346], [2.142, 4.486, 9.191], [0.001, 11.776, 13.366], [0.022, 1.488, 15.215], [2.124, 2.901, 15.223], [2.16, 4.497, 13.29], [0.0, 6.04, 9.316], [0.019, 7.552, 11.276], [2.132, 8.954, 11.265], [2.24, 10.353, 9.208], [0.109, 5.951, 13.192], [0.011, 7.539, 15.319], [2.227, 9.014, 15.317], [2.138, 10.437, 13.287], [4.195, 11.884, 9.207], [4.181, 1.4, 11.259], [6.167, 2.869, 11.251], [6.28, 4.482, 9.186], [4.208, 11.871, 13.283], [4.196, 1.414, 15.317], [6.309, 2.806, 15.305], [6.284, 4.504, 13.287], [4.208, 6.149, 9.183], [4.196, 7.521, 11.276], [6.293, 8.937, 11.28], [6.187, 10.353, 9.208], [4.123, 6.049, 13.297], [4.193, 7.525, 15.293], [6.19, 8.994, 15.303], [6.284, 10.44, 13.288], [0.016, 0.08, 17.426], [0.02, 1.638, 19.707], [2.279, 3.011, 19.748], [2.131, 4.389, 17.454], [8.423, 0.003, 21.71], [0.032, 1.626, 23.735], [2.152, 3.147, 23.699], [2.149, 4.431, 21.697], [0.013, 5.919, 17.451], [0.023, 7.379, 19.615], [2.111, 8.922, 19.591], [2.243, 10.377, 17.449], [0.173, 5.786, 21.711], [0.026, 7.383, 23.85], [2.136, 8.957, 23.85], [2.14, 10.46, 21.698], [4.201, 0.191, 17.612], [4.178, 1.536, 19.615], [6.127, 2.885, 19.602], [6.295, 4.409, 17.458], [4.212, 0.158, 21.568], [4.182, 1.501, 23.863], [6.28, 3.021, 23.848], [6.283, 4.461, 21.691], [4.2, 5.955, 17.42], [4.185, 7.364, 19.612], [6.306, 8.88, 19.624], [6.195, 10.366, 17.458], [4.044, 5.825, 21.718], [4.188, 7.365, 23.828], [6.291, 8.916, 23.839], [6.283, 10.456, 21.705], [0.016, 0.08, 26.023], [0.02, 1.638, 28.304], [2.279, 3.011, 28.345], [2.131, 4.389, 26.051], [8.423, 0.003, 30.307], [0.032, 1.626, 32.331], [2.152, 3.147, 32.296], [2.149, 4.431, 30.293], [0.013, 5.919, 26.048], [0.023, 7.379, 28.212], [2.111, 8.922, 28.188], [2.243, 10.377, 26.045], [0.173, 5.786, 30.307], [0.026, 7.383, 32.446], [2.136, 8.957, 32.447], [2.14, 10.46, 30.294], [4.201, 0.191, 26.209], [4.178, 1.536, 28.211], [6.127, 2.885, 28.199], [6.295, 4.409, 26.054], [4.212, 0.158, 30.165], [4.182, 1.501, 32.46], [6.28, 3.021, 32.444], [6.283, 4.461, 30.288], [4.2, 5.955, 26.017], [4.185, 7.364, 28.209], [6.306, 8.88, 28.22], [6.195, 10.366, 26.054], [4.044, 5.825, 30.314], [4.188, 7.365, 32.425], [6.291, 8.916, 32.435], [6.283, 10.456, 30.302]]}, "superlattice_after_relaxing": {"cell_A": [[8.424, 0.0, 0.0], [0.0, 11.914, 0.0], [0.0, 0.0, 33.547]], "symbols": ["In", "Sb", "Al", "Sb", "Al", "As", "Al", "As", "Al", "As", "Al", "As", "Al", "Sb", "Al", "As", "Al", "As", "Al", "Sb", "Al", "As", "Al", "Sb", "Al", "As", "Al", "As", "Al", "As", "Al", "As", "In", "Sb", "Al", "Sb", "Al", "As", "Al", "As", "Al", "As", "Al", "As", "Al", "Sb", "Al", "As", "Al", "As", "Al", "Sb", "Al", "As", "Al", "Sb", "Al", "As", "Al", "As", "Al", "As", "Al", "As", "Hg", "Te", "Zn", "Te", "Zn", "Te", "Zn", "S", "Zn", "Te", "Zn", "Te", "Zn", "Te", "Zn", "Te", "Zn", "S", "Zn", "Te", "Zn", "Te", "Zn", "Te", "Zn", "Te", "Zn", "Te", "Zn", "Te", "Zn", "Te", "Hg", "Te", "Zn", "Te", "Zn", "Te", "Zn", "S", "Zn", "Te", "Zn", "Te", "Zn", "Te", "Zn", "Te", "Zn", "S", "Zn", "Te", "Zn", "Te", "Zn", "Te", "Zn", "Te", "Zn", "Te", "Zn", "Te", "Zn", "Te"], "positions_A": [[0.014, 11.728, 1.072], [0.011, 1.568, 3.186], [2.236, 3.017, 3.133], [2.124, 4.55, 0.987], [-0.0, 11.831, 5.218], [0.02, 1.546, 7.057], [2.123, 2.952, 7.053], [2.161, 4.53, 5.104], [0.008, 6.102, 1.162], [0.017, 7.612, 3.11], [2.126, 9.003, 3.136], [2.228, 10.331, 1.065], [0.106, 5.981, 5.007], [0.011, 7.575, 7.136], [2.225, 9.057, 7.154], [2.137, 10.497, 5.142], [4.194, 11.808, 1.128], [4.184, 1.448, 3.081], [6.173, 2.924, 3.044], [6.303, 4.561, 1.0], [4.209, 11.932, 5.125], [4.195, 1.47, 7.157], [6.308, 2.858, 7.143], [6.279, 4.536, 5.109], [4.206, 6.118, 1.196], [4.195, 7.59, 3.18], [6.296, 8.985, 3.149], [6.197, 10.333, 1.063], [4.121, 6.085, 5.158], [4.192, 7.568, 7.139], [6.19, 9.036, 7.14], [6.283, 10.497, 5.142], [0.014, 11.836, 9.123], [0.015, 1.548, 11.348], [2.244, 3.007, 11.37], [2.142, 4.527, 9.209], [0.004, 11.811, 13.383], [0.022, 1.62, 15.136], [2.149, 2.937, 15.192], [2.164, 4.565, 13.3], [0.0, 6.083, 9.317], [0.019, 7.606, 11.266], [2.13, 9.007, 11.254], [2.238, 10.407, 9.21], [0.113, 6.015, 13.185], [0.014, 7.498, 15.366], [2.222, 8.962, 15.24], [2.138, 10.473, 13.29], [4.196, 11.934, 9.219], [4.182, 1.436, 11.286], [6.167, 2.909, 11.29], [6.279, 4.521, 9.214], [4.208, 11.914, 13.323], [4.196, 1.493, 15.328], [6.289, 2.847, 15.275], [6.285, 4.584, 13.304], [4.208, 6.189, 9.193], [4.196, 7.582, 11.257], [6.294, 8.99, 11.27], [6.187, 10.406, 9.209], [4.121, 6.111, 13.26], [4.193, 7.508, 15.275], [6.199, 8.935, 15.219], [6.286, 10.477, 13.292], [0.017, 0.196, 17.25], [0.022, 1.569, 19.679], [2.277, 2.95, 19.757], [2.158, 4.344, 17.46], [8.425, -0.066, 21.685], [0.034, 1.559, 23.714], [2.158, 3.085, 23.681], [2.15, 4.386, 21.688], [0.003, 5.882, 17.385], [0.026, 7.3, 19.599], [2.118, 8.85, 19.559], [2.239, 10.407, 17.46], [0.174, 5.747, 21.715], [0.024, 7.34, 23.854], [2.136, 8.908, 23.849], [2.143, 10.386, 21.674], [4.199, 0.28, 17.485], [4.175, 1.486, 19.602], [6.125, 2.824, 19.632], [6.267, 4.338, 17.46], [4.211, 0.091, 21.537], [4.184, 1.432, 23.841], [6.28, 2.956, 23.835], [6.285, 4.417, 21.692], [4.208, 6.023, 17.199], [4.188, 7.278, 19.53], [6.305, 8.808, 19.578], [6.198, 10.396, 17.461], [4.046, 5.784, 21.686], [4.187, 7.316, 23.811], [6.287, 8.87, 23.825], [6.283, 10.385, 21.67], [0.016, 0.023, 26.014], [0.018, 1.591, 28.294], [2.27, 2.967, 28.323], [2.132, 4.339, 26.028], [8.423, -0.041, 30.295], [0.032, 1.527, 32.37], [2.135, 3.152, 32.342], [2.145, 4.365, 30.283], [0.014, 5.867, 26.046], [0.025, 7.323, 28.217], [2.12, 8.866, 28.206], [2.246, 10.317, 26.053], [0.167, 5.724, 30.308], [0.02, 7.44, 32.404], [2.142, 9.034, 32.574], [2.142, 10.414, 30.308], [4.202, 0.136, 26.201], [4.177, 1.494, 28.188], [6.126, 2.842, 28.178], [6.295, 4.359, 26.033], [4.211, 0.106, 30.126], [4.186, 1.436, 32.438], [6.296, 3.01, 32.493], [6.282, 4.384, 30.284], [4.201, 5.909, 26.011], [4.187, 7.296, 28.228], [6.304, 8.825, 28.233], [6.193, 10.306, 26.054], [4.046, 5.759, 30.353], [4.191, 7.408, 32.426], [6.28, 9.012, 32.562], [6.281, 10.413, 30.307]]}, "run_times": ["r²SCAN+rVV10 relaxation of a strained layer in VASP, 2 runs (32 atoms): 1,844 to 3,156 s each on 16 vCPUs (AMD EPYC, Intel Xeon).", "r²SCAN and HSE06 levels of a strained layer in VASP, 2 runs (32 atoms): 851 to 2,891 s each on 16 vCPUs (AMD EPYC).", "r²SCAN levels of a strained layer, without and with spin–orbit coupling, in VASP, 2 runs (32 atoms): 578 to 1,157 s each on 16 vCPUs (AMD EPYC, Intel Xeon).", "r²SCAN relaxation of the superlattice in VASP (128 atoms): 2,944 s on 60 vCPUs (AMD EPYC)."]}